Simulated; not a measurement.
{"formula": "Pd2SnO6", "space_group": "C2/m", "property": "effective masses", "method": {"name": "r²SCAN+rVV10 without spin–orbit coupling or phonons, as the bare bands' conductivity masses, averaged over each edge's carriers at 300 K", "program": "The DFT code and BoltzTraP2 26.3.1", "known_error": "We have no test on the edges of a gap that may lie between d levels, whose masses depend strongly on the functional."}, "notes": ["A carrier's mass is the harmonic mean over directions.", "The distance to the next band is the least at one k-point, among the states within 0.1 eV of the edge.", "Coordinates of k are in the reciprocal axes of the conventional cell.", "The remaining notes are on the crystal's structure and ground state.", "The gap of an oxide of Zn, Cd, In or tetravalent Sn in r²SCAN+rVV10 is often half the real one."], "caution": "Some of these results are doubtful; see the notes after them.", "values": {"electron_mass_mₑ": 1.3, "electron_masses_by_direction_mₑ": {"along b": 1.1, "at 9° from the normal to the ab plane": 1.1, "at 9° from a": 2.0}, "electron_mass_within_layers_mₑ": 1.2, "electron_density_of_states_mass_mₑ": 2.1, "effective_density_of_conduction_states_at_300_K_per_cm3": 7.7e+19, "conduction_bottom_at": "near k = (0.03, 0.34, 0.49)", "distance_to_the_next_conduction_band_eV": 0.08, "hole_mass_mₑ": 2.9, "hole_masses_by_direction_mₑ": {"at 24° from [101]": 1.6, "along b": 4.0, "at 17° from [10−1]": 8.1}, "hole_mass_within_layers_mₑ": 2.2, "hole_density_of_states_mass_mₑ": 5.1, "effective_density_of_valence_states_at_300_K_per_cm3": 2.9e+20, "valence_top_at": "near k = (1, 0.12, 0)", "distance_to_the_next_valence_band_eV": 0.33}, "structure": {"cell": {"a": 12.236, "b": 3.11, "c": 5.572, "beta": 93.13}, "sites": [["Pd", "4i", 0.3326, 0, 0.6604], ["Sn", "2a", 0, 0, 0], ["O", "4i", 0.1678, 0, 0.1101], ["O", "4i", 0.1716, 0, 0.5725], ["O", "4i", 0.4937, 0, 0.7544]], "relaxed_in": "r²SCAN+rVV10", "starting_structure": "a calculated one from the Alexandria database"}, "ground_state": {"method": "r²SCAN+rVV10", "program": "dft", "energy_above_hull_meV_per_atom": 102, "magnetic_order": "none"}, "notes_on_the_results": {"notes": ["The gap of these bands, 1.52 eV, is well under HSE06's with spin–orbit coupling, 2.86, so their edges may be other states than the real ones, or have other shapes."]}, "run_times": {"this_property": ["r²SCAN+rVV10 single point with band energies, 5 runs (9 atoms, 80 k-points): from 5 s (bands at 162 k-points) to 7 s (bands at 320 k-points) on 16 vCPUs (AMD EPYC), summing to 32 s.", "r²SCAN+rVV10 single point with band energies (9 atoms, 80 k-points, bands at 2 k-points): 7 s on 4 vCPUs (AMD EPYC).", "BoltzTraP2, band interpolation and Boltzmann transport (9 atoms, 4 bands, 669 irreducible k-points): 15 s on 4 vCPUs (AMD EPYC).", "Together these used 10 vCPU-minutes."]}}